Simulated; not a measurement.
{"formula": "K2Y2US6", "space_group": "C2/m", "property": "band gap", "method": {"name": "HSE06, without phonons or spin–orbit coupling", "program": "dft", "known_error": "We have no test on such magnets, and in our tests on four magnetic dioxides of actinides HSE06 missed the measured gap by 0.3 eV on average."}, "notes": ["Whether the gap is direct is judged in the zone of the magnetic cell, which is twice as large as the crystal's primitive cell and folds its bands.", "Spin–orbit coupling, which is left out, splits a partly filled f shell, and may change this gap markedly.", "The remaining notes are on the crystal's structure and ground state.", "A partly filled 5f shell has several states in r²SCAN, and a calculation can end in one that is up to 0.1 eV per atom above the lowest, with another gap and another ranking of the magnetic orders.", "The ground state's moments on uranium are the spins alone, without the orbital moments that spin–orbit coupling brings. The real moments on uranium, and their order, may be quite different, or they may vanish.", "r²SCAN puts the filled 5f levels of uranium too high and the empty ones too low, so the real gap may be much wider than r²SCAN's.", "r²SCAN+rVV10 can choose the wrong magnetic order, or give one to a crystal that really has none."], "caution": "The crystal's structure or ground state is in some doubt; see the notes after the results.", "values": {"band_gap_eV": 2.75, "gap_type": "indirect, but nearly direct", "least_direct_gap_eV": 2.76, "band_gap_with_spin_orbit_eV": null}, "structure": {"cell": {"a": 6.938, "b": 12.041, "c": 7.728, "beta": 107.61}, "sites": [["K", "4g", 0, 0.1683, 0], ["Y", "4h", 0, 0.3336, 0.5], ["U", "2c", 0, 0, 0.5], ["S", "4i", 0.2612, 0, 0.3013], ["S", "8j", 0.2308, 0.1663, 0.699]], "relaxed_in": "r²SCAN+rVV10", "starting_structure": "a calculated one from the Alexandria database"}, "ground_state": {"method": "r²SCAN+rVV10", "program": "dft", "energy_above_hull_meV_per_atom": 20, "band_gap_eV": 0.97, "band_gap_with_spin_orbit_eV": 0.84, "magnetic_order": "antiferromagnetic", "kind_of_order_is_decided_in_this_method": false}, "notes_on_the_results": {"notes": ["HSE06 with spin–orbit coupling isn't set up here for magnets. The change that the coupling makes in r²SCAN+rVV10 would leave a gap of 2.62 eV, but what it does to this partly filled shell there needn't hold in HSE06.", "The remaining notes are on the crystal's structure and ground state.", "The magnetic order is undecided, since the lowest states are too close to rank with confidence.", "The gap depends on the order: in r²SCAN+rVV10 and on the same k-points, another state, with a net moment of 2.0 μB per formula unit, has a gap that is 0.12 eV narrower.", "In its magnetic order, a distortion strains the crystal by up to 0.3%, which is averaged out in the structure that is given."]}, "run_times": {"this_property": ["HSE06 single point with band energies, with its SCF unconverged (22 atoms, 18 k-points, bands at 7 k-points, spin-polarised): 1.7 min on 32 vCPUs (Intel Xeon).", "HSE06 single point with band energies, 2 runs (22 atoms, 18 k-points, bands at 7 k-points, spin-polarised): 17 to 31 min each on 32 vCPUs.", "PBEsol+U single point, with its SCF unconverged (22 atoms, 6 k-points, spin-polarised): 3.1 min on 4 vCPUs (Intel Xeon).", "PBEsol+U single point, 2 runs (22 atoms, 6 k-points, spin-polarised): 38 s to 6.4 min each on 4 vCPUs (Intel Xeon).", "PBEsol+U search for the lowest filling of the orbitals (22 atoms, 6 k-points, spin-polarised, light settings): 7.9 min on 4 vCPUs (Intel Xeon).", "Together these used 28 vCPU-hours."]}}